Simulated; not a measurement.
{"formula": "Ca2Pd3Ga4", "space_group": "Cmce", "property": "electric field gradients and quadrupole couplings", "method": {"name": "r²SCAN", "program": "our DFT code", "known_error": "In our tests on 74 crystals, 83 quadrupole couplings of various elements lay typically 10% from the measured ones, and within 25% four times in five, though small ones can be far off."}, "notes": ["The gradients are for atoms at rest. Vzz is the tensor's principal value of largest size. A coupling is the size of eQVzz/h, for the isotope's tabulated quadrupole moment Q (Stone, IAEA, INDC(NDS)-0833, 2021). A site's number counts its element's sites in the structure's order."], "caution": "Some of these results are doubtful; see the notes after them.", "structure": {"cell": {"a": 5.6, "b": 15.17, "c": 7.772}, "sites": [["Ca", "8f", 0, 0.107, 0.4002], ["Pd", "4a", 0, 0, 0], ["Pd", "8e", 0.25, 0.268, 0.25], ["Ga", "8e", 0.25, 0.4361, 0.25], ["Ga", "8f", 0, 0.1839, 0.0154]], "relaxed_in": "r²SCAN", "starting_structure": "a calculated one from the Alexandria database"}, "values": {"sites": {"Ca": {"Vzz_1e21_V_per_m2": -1.85, "asymmetry": 0.3, "isotope": "43Ca", "quadrupole_coupling_size_MHz": 1.82, "highest_NQR_line_MHz": 0.387}, "Pd1": {"Vzz_1e21_V_per_m2": -2.29, "asymmetry": 0.46, "isotope": "105Pd", "quadrupole_coupling_size_MHz": 36.6, "highest_NQR_line_MHz": 10.6}, "Pd2": {"Vzz_1e21_V_per_m2": -5.59, "asymmetry": 0.38, "isotope": "105Pd", "quadrupole_coupling_size_MHz": 89.3, "highest_NQR_line_MHz": 26.1}, "Ga1": {"Vzz_1e21_V_per_m2": -4.35, "asymmetry": 0.78, "Vzz_axis": "at 90° to its shortest bond (to Pd)", "isotope": "69Ga", "quadrupole_coupling_size_MHz": 18.0, "highest_NQR_line_MHz": 9.87}, "Ga2": {"Vzz_1e21_V_per_m2": -5.5, "asymmetry": 0.13, "Vzz_axis": "at 33° to its shortest bond (to Pd)", "isotope": "69Ga", "quadrupole_coupling_size_MHz": 22.7, "highest_NQR_line_MHz": 11.4}}}, "ground_state": {"method": "r²SCAN", "program": "our DFT code", "energy_above_hull_meV_per_atom": 52, "magnetic_order": "none"}, "notes_on_the_results": {"notes": ["By Löwdin's projections, Ga1's p orbital along the axis of Vzz holds 0.81 electrons, and the two across it 0.72 each on average; Ga2's p orbital along the axis of Vzz holds 0.84 electrons, and the two across it 0.70 each on average. These counts move charge from anions to cations, so they compare only between sites with like neighbours, and to about 0.03 electron. In our tests an imbalance of under 0.2 electron followed the gradient poorly.", "The gradient at Pd1 and Pd2 is what is left of large parts that cancel. In our repeats of gradients over 0.3 × 10²¹ V/m² that passed our other checks, our DFT code's and VASP's sizes differed by over a quarter at 3 of 36 sites of Pd and 12 of 55 of Pt.", "At Ca, Pd1 and Pd2, a coarser mesh of k-points may change the gradient by up to a quarter, or by 0.04 × 10²¹ V/m² where it is small."]}, "run_times": {"this_property": ["Our DFT code, r²SCAN single point with electric field gradients, 2 runs (18 atoms): 28 s (320 k-points) and 38 s (600 k-points) on 16 vCPUs (Intel Xeon).", "Our DFT code, r²SCAN single point (18 atoms, 320 k-points): 41 s on 16 vCPUs (Intel Xeon).", "Together these used 29 vCPU-minutes."]}}